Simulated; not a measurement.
{"film": "amorphous In–Ga–Zn oxide (In:Ga:Zn = 10:1:1)", "defect": "an oxygen vacancy", "method": "Plane-wave PAW DFT in VASP 6.6.1, with the potentials In_d, Ga_d_GW, Zn, O and H, at 450 eV, in a periodic amorphous cell of about 72 metal atoms, made self-consistent at the one k-point (¼, ¼, ¼). Each run begins with a rough one in PBEsol, which in a charged cell gives a BRMIX warning, as it starts from neutral atoms. Every run is a single point at a structure that r²SCAN relaxed in our DFT code, in a cell that a learned potential had quenched. A defect's structure is a minimum from a search about one site. It needn't be the lowest there, nor its charge the stable one. The cell has one defect for about 100 O, and a uniform background cancels any charge. Its O are matched to the perfect film's by the least movement, which also names any vacant site, and a distance from the defect is from the nearest of that site and its H. r²SCAN and LAK are meta-GGAs, and HSE06 is a screened hybrid. A quadrupole coupling, as NMR sees it, is C_Q = eQV_zz/h, where V_zz is the largest principal value in size of the electric field gradient at the nucleus, with the atoms at rest and no spin. η is that tensor's asymmetry, from 0 to 1, and near 1 the sign of C_Q means little. Q is 2.85783 for ²H, −25.58 for ¹⁷O, 772 for ¹¹⁵In, 107 for ⁷¹Ga and 122 for ⁶⁷Zn, in mb (Pyykkö, Mol. Phys. 116, 1328, 2018), the last good to 8%. The cores are frozen, so their polarisation is left out. The atoms described are any H, any hydroxyl's O, the nearest metal to any H on metal and, where electrons are trapped, the nearby metal or pair of metals whose spheres gain most s electrons in r²SCAN. Beside an H, those must also match the metals that hold the electrons in our DFT code. If that leaves no O or no metal, the most changed one is added, which is that within 4 Å whose 1s level the defect moves most, up or down. In, Ga and Zn count as bonded to O within 2.65, 2.35 and 2.5 Å, and to H within 2.45, 2.2 and 2.25, and H to O within 1.3.", "film's_making": "The film is modelled by 7 cubic, periodic and stoichiometric cells of 177 atoms, with no surface and no hydrogen of their own. A learned potential cooled each from a melt, at 30 K/ps from 1,900 to 700 K, at no pressure. Most compositions were cooled more slowly, but those like this one then tend to crystallise. 1 more of this film's cells was dropped for beginning to crystallise. r²SCAN relaxed the cells to zero pressure, though a cube keeps a shear stress of about 1 GPa, and aged them: it put a vacancy (neutral, and +2) or a proton at each O, or a hydride beside each metal atom, relaxed, undid that and relaxed again, and kept any form that was over 0.04 eV lower with no O–O or metal–metal bond. A wider search can still find lower ones. A sputtered or ALD film isn't made so, and its structure may differ.", "known_errors": "Against PySCF's r²SCAN with all electrons in 11 small molecules, the gradients at In, Ga and Zn were on average 10 to 12% too small with the usual potentials, and 2 to 4% with semicore ones, which free the next s and p shells. With either they were about 4% too small at O, and 3% too large at H. In four cells of amorphous InGaZnO₄, semicore potentials raised In's by 10%, Ga's by 9% and Zn's by 4%. No value here is corrected for that. In five defects' cells with the usual potentials, a cutoff of 600 eV or four k-points moved an element's in r²SCAN by under 1% on average. No larger cell was tried, and no second code has repeated a film.", "lab_check": "Against seven measured couplings of Zn, Ga and O in crystalline oxides and hydroxides, r²SCAN's median miss was 20%, which misses our bar of 15%, LAK's 20% and HSE06's 18%. r²SCAN's were 20 to 26% too small at three Ga, 43% at the one Zn, and up to 17% too large at three O. With semicore potentials, which we tried afterwards, its median miss was 18%. We found none at In or H, or in a film.", "series": "Quadrupole couplings: oxygen vacancies in amorphous In–Ga–Zn oxide (In:Ga:Zn = 10:1:1)", "cell": {"name": "cell 1, site 141", "atoms_with_no_defect": "In60 Ga6 Zn6 O105", "side_Å": 13.34, "film's_density_g/cm³": 6.57}, "charge": "+2", "metals_about_the_vacant_site_in_the_perfect_film": "In4", "atoms_within_4_Å_of_the_defect_or_described_below,_by_their_numbers_in_this_cell,_xyz_in_Å": "the vacant site: 0.00 0.00 0.00; In 24: 0.94 -1.05 1.80; In 39: 1.82 1.29 -0.95; In 30: -1.87 1.07 1.13; O 97: 2.35 0.06 0.76; O 140: -0.05 1.95 -1.77; O 73: 1.29 -2.31 0.06; O 119: -0.63 0.20 2.60; In 12: -0.15 -2.33 -1.59; O 166: -2.75 0.94 -0.80; O 80: -0.81 2.91 0.86; O 101: -1.66 -1.04 -2.48; O 100: -2.90 -0.86 1.29; In 33: -3.03 -1.26 -0.81; O 116: -1.79 -2.99 -0.54; In 38: -1.82 1.15 -2.80; O 134: 1.53 -1.88 -2.58; O 132: -0.35 -2.67 2.34; In 20: 3.32 -1.56 -0.57; O 126: 2.47 2.81 0.30; O 144: 3.50 0.17 -1.67", "nuclei": [{"nucleus": "¹⁷O of atom 97", "is": "the most changed O within 4 Å", "neighbours_(and_how_many_O_each_metal_has)": "In at 2.08 Å (5 O), In at 2.17 Å (5 O), In at 2.31 Å (6 O), In at 2.42 Å (6 O)", "from_the_defect_Å": 2.47, "in_the_perfect_film": "In at 2.10 Å (6 O), In at 2.19 Å (6 O), In at 2.26 Å (6 O), In at 2.37 Å (6 O)", "moved_from_there_Å": 0.97, "in_the_perfect_film_in_r²SCAN": {"C_Q_MHz": 1.34, "η": 0.79}, "C_Q_MHz": {"r²SCAN": 2.58, "LAK": 2.51, "HSE06": 2.59}, "η": {"r²SCAN": 0.35, "LAK": 0.38, "HSE06": 0.36}}, {"nucleus": "¹¹⁵In of atom 30", "is": "the most changed metal within 4 Å", "neighbours": "O at 2.08, 2.11, 2.14, 2.14 and 2.20 Å; nearest metal In at 3.15 Å", "from_the_defect_Å": 2.43, "in_the_perfect_film": "O at 2.15, 2.16, 2.17, 2.18, 2.21 and 2.22 Å; nearest metal In at 3.20 Å", "moved_from_there_Å": 0.23, "in_the_perfect_film_in_r²SCAN": {"C_Q_MHz": -34, "η": 0.88}, "C_Q_MHz": {"r²SCAN": 148, "LAK": 146, "HSE06": 158}, "η": {"r²SCAN": 0.31, "LAK": 0.32, "HSE06": 0.32}}], "other_atoms_within_4_Å": {"columns": "the atom (and its neighbours), its distance from the defect in Å, C_Q in MHz in the perfect film in r²SCAN, the same here in r²SCAN, LAK and HSE06, and η here in r²SCAN", "rows": ["In 24 (5 O, was 6 O) 2.29 178 291 288 304 0.57", "In 39 (5 O) 2.42 138 134 132 143 0.75", "O 140 (In4) 2.63 2.52 3.71 3.60 3.80 0.85", "O 73 (In4) 2.65 -2.06 1.89 1.85 1.91 0.89", "O 119 (In4) 2.68 -1.34 -2.17 -2.16 2.21 0.97", "In 12 (5 O) 2.83 205 -419 -416 -444 0.50", "O 166 (In4) 3.02 -1.72 1.76 1.70 1.82 0.42", "O 80 (In4) 3.14 -1.45 -2.05 -1.88 -2.20 0.10", "O 101 (In4) 3.16 1.17 -0.79 -0.66 -0.90 0.37", "O 100 (In4) 3.29 2.08 -1.46 -1.42 1.47 0.89", "In 33 (5 O) 3.37 190 152 150 161 0.97", "O 116 (In3Zn) 3.52 2.15 2.89 2.60 3.16 0.61", "In 38 (6 O) 3.54 139 -115 -115 -121 0.96", "O 134 (In3) 3.54 3.79 2.50 2.28 -2.64 0.97", "O 132 (In4) 3.57 -1.80 1.94 1.89 1.98 0.75", "In 20 (6 O) 3.71 -182 -248 -247 -259 0.80", "O 126 (In4) 3.75 2.37 2.28 2.15 2.38 0.23", "O 144 (In4, was In3) 3.88 4.32 3.17 2.95 3.37 0.07"]}, "run_times": ["r²SCAN ground state, with core levels and field gradients, in VASP, 2 runs (176 to 177 atoms): 693 to 701 s each on 16 vCPUs (AMD EPYC).", "LAK ground state, with core levels and field gradients, in VASP (176 atoms): 1,071 s on 16 vCPUs (AMD EPYC).", "HSE06 ground state, with core levels and field gradients, in VASP (176 atoms): 3,069 s on 16 vCPUs (Intel Xeon)."]}